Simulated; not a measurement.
{"material": "amorphous SiO₂/largely crystalline HfO₂ with an oxide layer of 75% Al and 25% Nb", "family": "dipole layers between amorphous silica and largely crystalline hafnia", "design": {"dopant": "Nb", "codopant": "Al", "share": 75}, "added_cations_1e14_per_cm2": {"Al": 5.44, "Nb": 1.81}, "method": "Learned potentials made this structure. NEP89 quenched the two films, and PET-MAD relaxed them, and then, with every mass set to 25 u, melted the middle of the stack at 5000 K, held it at 3200 K for 4.5 ps, cooled it to 1400 K in 9 ps and then to 100 K, and relaxed it. r²SCAN at 500 eV (PAW, Γ point, dipole correction) then relaxed it for up to 12 steps, towards 0.12 eV/Å. Atoms tagged 0 stayed where the potentials put them, and those tagged 2 moved as one body. The undoped stacks' and crystalline oxides' values were calculated beforehand in the DFT code, with the same PAW files. A threshold shift is the vacuum step of a blank, which is the same stack with a layer of HfO₂, less this stack's.", "check_against_measurements": "This method missed its check: for six elements, differences between mean shifts were 0.32 V off, where 0.25 was allowed and predicting no change gives 0.44. That supports a large change's direction, and not its size. The other quantities are unchecked. Measured with Al alone, in other stacks: +40 mV for each 10¹⁴/cm² (Suarez-Segovia et al., IEEE Electron Device Letters), and +0.12 V for 0.56 nm of its oxide (Zheng et al., IEEE Transactions on Electron Devices, 2022). No measured shift was compared for Nb.", "limits": "There is no silicon channel, gate metal or fixed charge, and the layer was put at the interface by hand. The potentials have no explicit long-range electrostatics. PET-MAD's energies favour large dipoles more than r²SCAN's do, so it probably exaggerates differences between layers. The slab's free faces can set its gap. The melt's height is fixed by an assumed volume for each oxide, which the added thickness mostly repeats.", "note": "This is one small glass. Its step scatters from glass to glass by 0.6 to 1.2 V, depending on the layer, so only the mean of many is a prediction. A state's shares are as the DFT code divides it among the atoms, and another division would give other shares.", "zero_of_the_shifts": "The blank only adds HfO₂ to HfO₂, which should shift nothing, yet its vacuum step lies 0.26 ± 0.05 V from that of the stack with no layer, for an unknown cause. So the zero of these shifts is unsure by about that much, and those from the blank were mostly more negative than the measured ones.", "threshold_shift_of_all_cells_V": {"mean": 0.291, "standard_error": 0.074, "cells": 128, "mean_from_the_stack_with_no_layer": 0.556}, "r2SCAN": {"vacuum_step_hafnia_less_silica_eV": -2.706, "slab_gap_eV": 3.48, "highest_filled_state_shares": {"Si": 0.03, "O": 0.96, "Hf": 0.0, "Al": 0.01, "Nb": 0.0}, "lowest_empty_state_shares": {"Si": 0.01, "O": 0.32, "Hf": 0.09, "Al": 0.01, "Nb": 0.58}, "threshold_shift_V": 1.08, "largest_force_left_eV_per_angstrom": 0.528, "dopants": {"Al": {"effective_coordination_number": 3.79, "oxygen_bond_angstrom": 1.761, "share_of_its_oxygens_on_Si": 0.42, "share_of_its_oxygens_on_Hf": 0.37}, "Nb": {"effective_coordination_number": 4.67, "oxygen_bond_angstrom": 1.922, "share_of_its_oxygens_on_Si": 0.3, "share_of_its_oxygens_on_Hf": 0.5}}, "Si_O_Si_bridges": 41, "oxygens_on_one_Si": 14, "O_O_bonds": 0}, "structure_from_the_learned_potentials": {"cell_angstrom": [10.5, 10.5, 29.0], "elements": "Si Si O O Si O O Si O Si Si Si O O O O Si Si O O O O Si O O O O O Si O Si O O O O O Si O Si O Si O O O O O O O O O Si O Si Si Si Si O Si O O O O O Si Si O O O O O O Si O O O O O O Hf O O O O O Hf O O Hf O Hf O O Hf O O O Hf Hf O Hf Hf O O Hf O O O O Hf Hf O Hf Hf Hf O O O O Hf O O O O O O O Hf O Hf Hf O O Hf O O O O Hf Hf Hf O Hf O O Al Al Al O O O O O O Al Nb O O Al O Al O O Nb O O O", "tags": "1001111011100101110100101010010110101001110001111110100011100001001110101122122121122222211111211212222112122221212111122211111121222121212111221111111111111111111111", "positions_angstrom": [[8.405, 2.4, 11.416], [10.06, 7.42, 6.41], [2.42, 7.739, 7.549], [3.788, 8.163, 9.866], [9.087, 0.199, 16.248], [0.628, 3.508, 9.507], [4.038, 6.452, 11.72], [6.4, 3.985, 6.957], [5.86, 0.081, 10.907], [3.893, 10.037, 16.528], [7.002, 1.381, 14.082], [7.18, 6.887, 6.104], [9.618, 8.591, 7.462], [4.07, 1.172, 12.556], [2.889, 2.609, 8.473], [0.584, 9.368, 9.858], [0.697, 3.716, 11.111], [7.484, 4.812, 9.724], [6.654, 5.325, 6.014], [0.483, 5.284, 11.407], [2.307, 5.9, 5.753], [6.117, 7.909, 5.373], [4.906, 5.229, 11.12], [0.992, 3.598, 6.947], [4.111, 4.233, 10.135], [8.722, 7.001, 5.544], [8.826, 5.533, 12.859], [6.251, 1.048, 8.52], [8.091, 9.01, 7.827], [7.894, 2.03, 12.906], [3.432, 8.661, 8.399], [2.032, 0.748, 10.745], [1.603, 1.402, 13.927], [0.709, 1.144, 8.394], [6.178, 5.673, 10.216], [4.889, 4.062, 7.526], [9.563, 6.051, 11.521], [2.571, 5.163, 8.227], [4.986, 8.916, 5.998], [1.98, 8.167, 11.725], [1.537, 0.112, 9.363], [0.156, 9.897, 12.488], [0.806, 8.001, 5.506], [0.138, 6.085, 7.171], [6.625, 2.439, 6.376], [6.204, 0.089, 13.527], [8.233, 1.131, 10.439], [8.753, 5.726, 10.126], [9.936, 2.815, 11.66], [9.877, 7.644, 11.536], [3.54, 7.964, 11.437], [2.778, 10.134, 8.392], [0.521, 8.773, 11.372], [1.266, 2.675, 8.282], [3.678, 4.028, 8.593], [6.469, 0.862, 6.896], [5.328, 4.47, 12.526], [5.092, 10.471, 12.33], [7.499, 3.534, 10.722], [7.447, 4.266, 8.156], [7.717, 10.283, 6.84], [4.834, 8.659, 7.605], [3.55, 8.438, 5.312], [6.987, 0.32, 9.796], [1.484, 5.181, 7.001], [7.299, 7.582, 7.59], [3.646, 0.681, 15.498], [7.705, 9.446, 9.322], [6.079, 2.554, 14.683], [5.354, 0.035, 5.971], [4.4, 8.995, 12.348], [2.321, 7.546, 5.934], [5.061, 0.693, 19.743], [6.931, 5.052, 14.986], [3.648, 4.335, 23.637], [6.093, 7.83, 23.685], [7.682, 0.73, 19.971], [6.413, 6.078, 21.873], [7.53, 0.83, 22.153], [5.236, 4.309, 19.997], [3.692, 6.075, 21.677], [9.301, 7.799, 17.971], [1.73, 5.054, 15.815], [8.946, 9.577, 21.676], [7.53, 4.329, 22.159], [8.9, 7.83, 23.634], [3.646, 0.831, 23.628], [2.281, 7.827, 22.154], [6.088, 0.825, 23.678], [0.44, 4.04, 16.989], [2.493, 1.093, 19.922], [9.58, 4.126, 15.622], [9.232, 9.384, 19.496], [2.851, 6.592, 17.754], [8.894, 0.832, 23.629], [4.928, 7.936, 18.965], [1.06, 7.536, 18.476], [10.194, 6.078, 23.262], [6.865, 7.871, 16.316], [2.281, 4.329, 22.159], [4.946, 9.576, 23.256], [6.412, 2.58, 21.87], [1.166, 9.578, 21.875], [6.556, 4.219, 18.459], [10.18, 0.757, 19.805], [6.092, 4.325, 23.688], [2.581, 7.829, 19.995], [8.94, 2.583, 21.676], [4.943, 6.076, 23.264], [2.278, 0.83, 22.157], [3.691, 2.586, 21.678], [8.982, 6.292, 19.549], [7.533, 7.827, 22.158], [3.942, 2.654, 19.646], [1.162, 6.077, 21.868], [2.897, 10.163, 17.841], [0.548, 9.528, 18.441], [7.768, 7.861, 20.054], [9.029, 2.389, 19.632], [8.898, 4.335, 23.634], [3.694, 9.575, 21.672], [1.161, 2.578, 21.867], [1.949, 2.479, 16.873], [3.756, 8.515, 15.947], [2.697, 4.301, 19.852], [5.17, 5.562, 17.844], [1.111, 0.971, 18.305], [10.371, 7.719, 20.154], [10.193, 9.577, 23.264], [3.882, 5.977, 19.47], [0.843, 7.826, 23.684], [0.837, 0.83, 23.686], [4.943, 2.578, 23.263], [7.749, 2.544, 18.055], [0.841, 4.326, 23.685], [8.017, 4.328, 20.009], [3.65, 7.829, 23.627], [3.901, 9.547, 19.557], [10.192, 2.578, 23.261], [5.169, 7.378, 16.935], [5.233, 2.574, 18.041], [6.486, 0.897, 18.284], [6.417, 9.576, 21.865], [8.94, 6.08, 21.676], [8.265, 7.038, 16.796], [2.469, 1.632, 12.161], [0.39, 0.179, 13.946], [8.279, 10.244, 17.59], [7.859, 5.677, 17.85], [9.963, 9.652, 15.127], [2.018, 3.258, 11.866], [0.174, 5.618, 18.358], [4.374, 6.09, 15.274], [2.699, 2.11, 15.292], [5.286, 4.294, 14.375], [3.644, 3.47, 14.745], [5.354, 10.031, 17.267], [8.662, 5.212, 14.563], [1.095, 7.831, 16.48], [0.03, 7.898, 15.097], [8.012, 0.862, 15.251], [1.427, 7.3, 14.173], [2.505, 6.661, 15.578], [10.333, 1.114, 16.619], [9.193, 6.802, 15.305], [0.163, 2.908, 18.674]]}, "structure_after_r2SCAN": {"cell_angstrom": [10.5, 10.5, 29.0], "elements": "Si Si O O Si O O Si O Si Si Si O O O O Si Si O O O O Si O O O O O Si O Si O O O O O Si O Si O Si O O O O O O O O O Si O Si Si Si Si O Si O O O O O Si Si O O O O O O Si O O O O O O Hf O O O O O Hf O O Hf O Hf O O Hf O O O Hf Hf O Hf Hf O O Hf O O O O Hf Hf O Hf Hf Hf O O O O Hf O O O O O O O Hf O Hf Hf O O Hf O O O O Hf Hf Hf O Hf O O Al Al Al O O O O O O Al Nb O O Al O Al O O Nb O O O", "tags": "1001111011100101110100101010010110101001110001111110100011100001001110101122122121122222211111211212222112122221212111122211111121222121212111221111111111111111111111", "positions_angstrom": [[8.392, 2.402, 11.414], [10.06, 7.42, 6.41], [2.42, 7.739, 7.549], [3.84, 8.132, 9.84], [8.968, -0.163, 15.913], [0.613, 3.504, 9.499], [4.105, 6.44, 11.731], [6.4, 3.985, 6.957], [5.729, -0.037, 10.79], [3.813, 9.8, 16.204], [6.928, 1.332, 13.98], [7.18, 6.887, 6.104], [9.618, 8.591, 7.462], [4.057, 1.207, 12.465], [2.889, 2.609, 8.473], [0.531, 9.382, 9.889], [0.682, 3.697, 11.1], [7.511, 4.833, 9.69], [6.654, 5.325, 6.014], [0.45, 5.267, 11.378], [2.307, 5.9, 5.753], [6.117, 7.909, 5.373], [4.935, 5.219, 11.08], [0.992, 3.598, 6.947], [4.109, 4.235, 10.125], [8.722, 7.001, 5.544], [8.711, 5.407, 12.672], [6.251, 1.048, 8.52], [8.091, 9.01, 7.827], [7.858, 2.124, 12.925], [3.432, 8.661, 8.399], [2.019, 0.74, 10.717], [1.586, 1.368, 13.826], [0.709, 1.144, 8.394], [6.202, 5.675, 10.19], [4.889, 4.062, 7.526], [9.536, 6.04, 11.438], [2.571, 5.163, 8.227], [4.986, 8.916, 5.998], [1.95, 7.992, 11.577], [1.515, 0.096, 9.354], [0.362, 9.794, 12.611], [0.806, 8.001, 5.506], [0.138, 6.085, 7.171], [6.625, 2.439, 6.376], [6.185, 0.048, 13.358], [8.129, 1.082, 10.538], [8.773, 5.784, 10.015], [9.939, 2.764, 11.648], [9.844, 7.634, 11.61], [3.529, 7.916, 11.391], [2.778, 10.134, 8.392], [0.532, 8.735, 11.387], [1.266, 2.675, 8.282], [3.678, 4.028, 8.593], [6.469, 0.862, 6.896], [5.368, 4.371, 12.425], [5.003, 10.45, 12.231], [7.558, 3.554, 10.679], [7.447, 4.266, 8.156], [7.717, 10.283, 6.84], [4.834, 8.659, 7.605], [3.55, 8.438, 5.312], [6.936, 0.28, 9.792], [1.484, 5.181, 7.001], [7.299, 7.582, 7.59], [3.646, 0.507, 15.247], [7.71, 9.438, 9.322], [5.983, 2.424, 14.665], [5.354, 0.035, 5.971], [4.253, 9.008, 12.349], [2.321, 7.546, 5.934], [4.939, 0.472, 19.371], [6.911, 4.862, 14.91], [3.532, 4.097, 23.27], [5.977, 7.591, 23.317], [7.542, 0.522, 19.62], [6.297, 5.839, 21.505], [7.414, 0.592, 21.785], [5.112, 4.064, 19.608], [3.576, 5.836, 21.309], [9.214, 7.555, 17.633], [1.686, 4.819, 15.496], [8.831, 9.339, 21.308], [7.414, 4.09, 21.791], [8.785, 7.592, 23.266], [3.531, 0.592, 23.26], [2.166, 7.588, 21.787], [5.972, 0.587, 23.31], [0.39, 3.856, 16.67], [2.366, 0.836, 19.566], [9.538, 3.792, 15.321], [9.143, 9.138, 19.167], [2.727, 6.374, 17.396], [8.779, 0.594, 23.262], [4.827, 7.683, 18.65], [0.952, 7.325, 18.089], [10.079, 5.839, 22.894], [6.814, 7.691, 15.976], [2.166, 4.091, 21.791], [4.83, 9.337, 22.889], [6.296, 2.342, 21.503], [1.051, 9.34, 21.507], [6.442, 3.994, 18.07], [10.071, 0.527, 19.475], [5.976, 4.086, 23.321], [2.468, 7.6, 19.634], [8.824, 2.345, 21.309], [4.828, 5.838, 22.897], [2.162, 0.591, 21.79], [3.575, 2.347, 21.31], [8.885, 6.053, 19.201], [7.417, 7.589, 21.791], [3.804, 2.434, 19.247], [1.046, 5.839, 21.5], [2.798, 9.896, 17.501], [0.442, 9.302, 18.096], [7.665, 7.628, 19.698], [8.878, 2.137, 19.269], [8.783, 4.097, 23.267], [3.578, 9.337, 21.304], [1.045, 2.34, 21.5], [1.94, 2.251, 16.707], [3.659, 8.302, 15.594], [2.566, 4.072, 19.484], [5.068, 5.366, 17.486], [1.01, 0.724, 17.986], [10.282, 7.478, 19.802], [10.078, 9.339, 22.896], [3.769, 5.753, 19.088], [0.727, 7.587, 23.317], [0.722, 0.591, 23.318], [4.828, 2.34, 22.896], [7.621, 2.309, 17.695], [0.726, 4.087, 23.317], [7.896, 4.079, 19.645], [3.535, 7.59, 23.259], [3.811, 9.302, 19.206], [10.076, 2.34, 22.894], [5.115, 7.204, 16.586], [5.11, 2.336, 17.672], [6.371, 0.674, 17.917], [6.302, 9.338, 21.497], [8.825, 5.842, 21.308], [8.173, 6.798, 16.455], [2.422, 1.618, 12.126], [0.363, 0.146, 14.084], [8.263, 10.031, 17.344], [7.749, 5.472, 17.538], [9.615, 9.261, 14.797], [2.006, 3.259, 11.853], [0.077, 5.378, 18.037], [4.332, 5.936, 14.978], [2.722, 1.962, 15.118], [5.236, 4.187, 14.253], [3.623, 3.351, 14.626], [5.264, 9.717, 16.972], [8.6, 4.926, 14.331], [1.002, 7.664, 16.081], [-0.102, 7.64, 14.688], [7.862, 0.716, 15.161], [1.304, 6.962, 13.834], [2.407, 6.453, 15.236], [10.411, 0.65, 15.982], [9.178, 6.47, 15.07], [-0.045, 2.586, 18.198]]}, "run_times": ["melt and quench of 2 cells with the learned potential PET-MAD, 64 runs (166 atoms): 2,433 to 7,485 s each on 4 vCPUs (AMD EPYC, Intel Xeon).", "r²SCAN relaxation, 128 runs (166 atoms): 93 to 1,123 s each on 16 vCPUs (AMD EPYC, Intel Xeon).", "HSE06 single point, 4 runs (166 atoms): 483 to 681 s each on 16 vCPUs (AMD EPYC)."]}